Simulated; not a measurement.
{"formula": "MgRh4Zn8", "space_group": "I4/mmm", "property": "orbital make-up of the electronic states", "method": {"name": "r²SCAN, with Löwdin's projections of the states", "program": "our DFT code", "known_error": "In our tests on 61 crystals, our DFT code and VASP agreed within 0.05 eV on a centre and 1 point on a share nine times in ten, but another choice of orbitals often changes a share by 10 to 60% of itself, and typically moves a centre by 0.1 eV, or by 0.3 for an early metal's d and 0.7 for a metal's p."}, "notes": ["Our DFT code projects the states on free atoms' orbitals, made orthogonal by Löwdin's method, and our own script averages over energy, so counts and shares are approximate.", "A shell's centre is the mean energy of the middle 80% of its filled states, over all its element's atoms, and its marks are the means around their 10% and 90% points. Its count includes its share of the bonds, so a formally empty shell has one too.", "In our tests against measurement (in arXiv:1505.05245 and arXiv:2007.11150), r²SCAN put the d states of Zn and Cd 1.6 to 3.2 eV too high.", "Energies are from the Fermi level, and states are counted down to −12 eV, or −17 for Zn 3d. A shell may have gaps between its marks, so its centre is a mean and needn't be a level. Weight in a distant band can pull a mark far out, and the centre too.", "Densities of states are of both spins, and are converged to about 5%, except beside narrow peaks and in dips. Those at the Fermi level are averaged over about 0.1 eV, so beside a steep edge they take in its tail."], "caution": "Some of these results are doubtful; see the notes after them.", "values": {"filled_shells": {"Rh 4d": {"electrons_per_atom": 8.8, "centre_eV": -2.45, "lower_mark_eV": -5.0, "upper_mark_eV": -1.0}, "Zn 3d": {"electrons_per_atom": 10.0, "centre_eV": -7.35, "lower_mark_eV": -7.8, "upper_mark_eV": -6.8}}, "states_at_the_fermi_level_per_eV_per_atom": 0.29, "mean_states_per_eV_per_atom_in_ranges_from_the_fermi_level": {"−1.5 to 0 eV": 0.5, "−0.3 to 0 eV": 0.3, "0 to 0.3 eV": 0.28, "0 to 1.5 eV": 0.34}, "shares_at_the_fermi_level_percent": {"Rh 4d": 41, "Zn 3d": 2, "the rest": 57}, "states_at_the_fermi_level_per_eV_per_atom_of_its_element": {"Rh 4d": 0.38, "Zn 3d": 0.01}}, "structure": {"cell": {"a": 8.378, "c": 5.629}, "sites": [["Mg", "2a", 0, 0, 0], ["Rh", "8f", 0.25, 0.25, 0.25], ["Zn", "8i", 0.3173, 0, 0], ["Zn", "8j", 0.2679, 0.5, 0]], "relaxed_in": "r²SCAN", "starting_structure": "a guess, made by putting other elements into a known structure and scaling its cell"}, "ground_state": {"method": "r²SCAN", "program": "our DFT code", "energy_above_hull_meV_per_atom": 67, "magnetic_order": "none"}, "notes_on_the_results": {"notes": ["Within 1.5 eV of the Fermi level the density of states, per eV and atom and averaged over about 0.1 eV, is highest (0.78) at −1.00 eV. Within 1.5 eV of the Fermi level it is lowest (0.28) at +0.15 eV.", "The rest of the states lies in shells that aren't named, such as most elements' outer s, or in no orbital, as between the atoms. At the Fermi level it is so large that the named shells are a poor description. Most metals' empty p shells aren't projected on, so their neighbours' counts and shares take in part of that weight."]}, "run_times": {"this_property": ["Our DFT code, r²SCAN single point with density of states (13 atoms, 8×8×8 k-mesh, 14×14×14 k-mesh for the density of states): 32 s on 16 vCPUs (AMD EPYC)."]}}